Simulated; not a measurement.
{"formula": "ScMgNi", "space_group": "Cmcm", "property": "surface energy and work function", "of": {"face": "(0 0 1)", "termination": "ScMgNi, with ScMgNi at 1.89 Å beneath it as cut"}, "method": {"name": "r²SCAN on a slab", "program": "dft", "known_error": "In our r²SCAN tests, work functions were 0.2 eV too low on average and up to 0.7 (37 faces of 16 crystals), and five elements' mean surface energies within 21% of measurement; compounds' are untested."}, "notes": ["The slab has no spin, so any moment that Ni would take up at the face is left out.", "The surface stress is rough: in our test on one face of a metal, it went from 0.8 to 1.9 N/m with the mesh and the thickness.", "The cut breaks 13.6 Sc–Mg (3.25 Å), 13.6 Sc–Ni (2.62 Å), 6.8 Mg–Mg (3.11 Å) and 3.4 Ni–Ni (2.44 Å) bonds per nm², for the two new faces together.", "The slab is bare and stoichiometric. A learned potential (PET-OMat) chose its cut and starting positions, from which r²SCAN relaxed it. A reconstruction may have been missed, and no other thickness was tried."], "values": {"surface_energy_J_per_m2": 1.39, "work_function_eV": 3.6, "tensile_surface_stress_averaged_over_directions_N_per_m": 1.4, "outer_atoms_move_out_from_slab_middle_A": {"Sc": -0.05, "Mg": 0.07, "Ni": 0.02}}, "structure": {"cell": {"a": 3.356, "b": 17.575, "c": 3.779}, "sites": [["Sc", "4c", 0, 0.0825, 0.25], ["Mg", "4c", 0, 0.3016, 0.25], ["Ni", "4c", 0, 0.456, 0.25]], "relaxed_in": "r²SCAN", "starting_structure": "a calculated one, made by putting other elements into a structure from the Materials Project or the Crystallography Open Database and relaxing it with the learned potential PET-OMat", "slab": {"atoms": 24, "thickness_A": 15.1, "surface_cell": {"a": 3.36, "b": 8.95, "gamma": 100.8}}}, "ground_state": {"method": "r²SCAN", "program": "dft", "energy_above_hull_meV_per_atom": 5, "magnetic_order": "none"}, "notes_on_the_results": {"notes": ["Another cut of this face gives 1.44 J/m²."]}, "run_times": {"this_property": ["The learned potential PET-OMat, first guess at the structure, which DFT may not use (6 atoms): 8 s on 4 vCPUs (AMD EPYC).", "The learned potential PET-OMat, screening and relaxations of candidate slabs, 3 runs (at most 112 atoms): from 42 s (1 face) to 2.7 min (14 faces) on 16 vCPUs (AMD EPYC), summing to 4.2 min.", "r²SCAN relaxation in a fixed cell, 4 runs (cell with vacuum, 4 steps): from 11 s (12 atoms, 110 k-points) to 2.0 min (48 atoms, 33 k-points) on 16 vCPUs, summing to 4.6 min.", "r²SCAN single point, 8 runs: from 9 s (6 atoms, 2,040 k-points) to 2.2 min (48 atoms, 68 k-points, cell with vacuum) on 16 vCPUs, summing to 6.6 min.", "Together these used 4.1 vCPU-hours.", "These runs were for 4 cuts of its faces together."]}}